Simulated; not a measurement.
{"formula": "La2Au3Al4Ge", "space_group": "P-4m2", "property": "orbital make-up of the electronic states", "method": {"name": "r²SCAN, with Löwdin's projections of the states", "program": "our DFT code", "known_error": "In our tests on 61 crystals, our DFT code and VASP agreed within 0.05 eV on a centre and 1 point on a share nine times in ten, but another choice of orbitals often changes a share by 10 to 60% of itself, and typically moves a centre by 0.1 eV, or by 0.3 for an early metal's d and 0.7 for a metal's p."}, "notes": ["Our DFT code projects the states on free atoms' orbitals, made orthogonal by Löwdin's method, and our own script averages over energy, so counts and shares are approximate.", "A shell's centre is the mean energy of the middle 80% of its filled states, over all its element's atoms, and its marks are the means around their 10% and 90% points. Its count includes its share of the bonds, so a formally empty shell has one too.", "Energies are from the Fermi level, and states are counted down to −12 eV, or −17 for La 5d, Al 3p, Ge 4s and Ge 4p. A shell may have gaps between its marks, so its centre is a mean and needn't be a level. Weight in a distant band can pull a mark far out, and the centre too.", "Densities of states are of both spins, and are converged to about 5%, except beside narrow peaks and in dips. Those at the Fermi level are averaged over about 0.1 eV, so beside a steep edge they take in its tail.", "The rest of the states lies in shells that aren't named, such as most elements' outer s, or in no orbital, as between the atoms. Most metals' empty p shells aren't projected on, so their neighbours' counts and shares take in part of that weight.", "The d shell of La is wide enough to take in part of the neighbours' states, so its weight in the filled states and at the Fermi level can be too high.", "The f shell of La is empty in the free atom, so its count is mixed in from other states, and its weight in the filled states and at the Fermi level depends much on the projection.", "These states are calculated without spin–orbit coupling, which would split Au 5d."], "values": {"filled_shells": {"La 5d": {"electrons_per_atom": 2.2, "centre_eV": -2.32, "lower_mark_eV": -6.7, "upper_mark_eV": -0.3}, "La 4f": {"electrons_per_atom": 0.2, "centre_eV": -1.93, "lower_mark_eV": -5.7, "upper_mark_eV": -0.2}, "Au 5d": {"electrons_per_atom": 9.5, "centre_eV": -5.51, "lower_mark_eV": -6.4, "upper_mark_eV": -4.3}, "Al 3p": {"electrons_per_atom": 2.2, "centre_eV": -3.22, "lower_mark_eV": -7.5, "upper_mark_eV": -0.6}, "Ge 4s": {"electrons_per_atom": 1.3, "centre_eV": -8.74, "lower_mark_eV": -10.7, "upper_mark_eV": -2.9}, "Ge 4p": {"electrons_per_atom": 2.9, "centre_eV": -3.56, "lower_mark_eV": -7.2, "upper_mark_eV": -1.0}}, "states_at_the_fermi_level_per_eV_per_atom": 0.34, "mean_states_per_eV_per_atom_in_ranges_from_the_fermi_level": {"−1.5 to 0 eV": 0.49, "−0.3 to 0 eV": 0.39, "0 to 0.3 eV": 0.35, "0 to 1.5 eV": 0.3}, "shares_at_the_fermi_level_percent": {"La 5d": 35, "Al 3p": 32, "Au 5d": 6, "Ge 4p": 5, "La 4f": 5, "Ge 4s": 2, "the rest": 15}, "states_at_the_fermi_level_per_eV_per_atom_of_its_element": {"La 5d": 0.59, "La 4f": 0.079, "Au 5d": 0.067, "Al 3p": 0.28, "Ge 4s": 0.059, "Ge 4p": 0.19}}, "structure": {"cell": {"a": 4.455, "c": 10.42}, "sites": [["La", "2g", 0, 0.5, 0.2474], ["Au", "1a", 0, 0, 0], ["Au", "2g", 0, 0.5, 0.6284], ["Al", "1c", 0.5, 0.5, 0.5], ["Al", "1d", 0, 0, 0.5], ["Al", "2g", 0, 0.5, 0.8685], ["Ge", "1b", 0.5, 0.5, 0]], "relaxed_in": "r²SCAN", "starting_structure": "a calculated one from the Alexandria database"}, "ground_state": {"method": "r²SCAN", "program": "our DFT code", "energy_above_hull_meV_per_atom": 0, "magnetic_order": "none"}, "notes_on_the_results": {"notes": ["Within 1.5 eV of the Fermi level the density of states, per eV and atom and averaged over about 0.1 eV, is highest (0.64) at −0.80 eV. It stays above half of that from −2.08 to +0.28 eV, which reaches beyond those 1.5 eV. Within 1.5 eV of the Fermi level it is lowest (0.22) at +0.75 eV."]}, "run_times": {"this_property": ["Our DFT code, r²SCAN single point with density of states (10 atoms, 256 k-points, 1,575-point k-mesh for the density of states): 26 s on 16 vCPUs (AMD EPYC)."]}}